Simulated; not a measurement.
{"formula": "ZrCoSb", "space_group": "F-43m", "property": "the elastic constants, and the bulk, shear and Young's moduli", "method": {"name": "small strains, starting from the crystal as relaxed in r²SCAN", "program": "our DFT code", "run_in": "r²SCAN", "as_run": ["Our DFT code strained the relaxed crystal, in r²SCAN."], "in_general": "The cell is strained slightly along each independent direction, its atoms are relaxed, and the elastic constants are read from the stresses, in the ground state's own method and magnetic order. The moduli are Hill's means for a dense polycrystal at 0 K. They say how a perfect crystal gives at first, and nothing of when it yields or breaks. Our DFT code, VASP or ABINIT gives the forces and stresses, and our own scripts fit the constants to them. Outside our DFT code they also relax the atoms, and they correct VASP's stress for its cutoff."}, "notes": ["Our DFT code strained the relaxed crystal, in r²SCAN."], "values": {"bulk_modulus_in_GPa": 146, "shear_modulus_in_GPa": 86, "Young's_modulus_in_GPa": 216}, "structure": {"cell": {"a": 6.065}, "sites": [["Zr", "4a", 0, 0, 0], ["Co", "4c", 0.25, 0.25, 0.25], ["Sb", "4b", 0.5, 0.5, 0.5]], "relaxed_in": "r²SCAN", "starting_structure": "a calculated one from the Open Quantum Materials Database"}, "notes_on_the_results": {"notes": ["Elastic constants in GPa (atoms relaxed under strains of about 1%): C₁₁ = 293, C₁₂ = 72.6, C₄₄ = 73.0.", "A polycrystal, by Hill's mean: bulk modulus 146 GPa, shear modulus 86.1 GPa, Young's modulus 216 GPa, Poisson's ratio 0.25."]}, "run_times": {"this_calculation": ["Our DFT code, r²SCAN relaxation in a fixed cell for the elastic constants, 2 runs (3 atoms, 7×7×7 k-mesh, 3 steps): 11 s each on 4 vCPUs (Intel Xeon)."]}}